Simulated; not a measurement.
{"formula": "Na2Gd2Ti3O10", "space_group": "I4/mmm", "property": "electronic permittivity and Born charges", "method": {"name": "HSE06 perturbation theory, with the ions held, on the structure from r²SCAN, in its magnetic order and averaged over that order's domains", "program": "dft", "known_error": "In our tests of HSE06 on 15 magnetic insulators, beside four in which it gave no value or didn't finish, the electronic permittivity was typically 6% from the measured one, and no crystal's mean error was much over 10%, except in two compounds of Eu, whose values were 20 and 51% too high."}, "notes": ["The indices and the reflectance, at normal incidence, hold well below the gap and above the vibrations, and the polarisability is by Clausius and Mossotti's relation. A single permittivity is a mean over directions, and the single index and the reflectance follow from the mean electronic permittivity. The principal indices are listed lowest first, and the birefringence is their spread.", "Tensors have x along a and y in the plane of a and b, and a Born tensor is that of the atom at its site's listed position, with a row for each direction of the field. An element's sites are numbered in the structure's order.", "The remaining notes are on the crystal's structure and ground state.", "The gap in r²SCAN is typically 20 to 30% too narrow, by our tests.", "r²SCAN can choose the wrong magnetic order, or give one to a crystal that really has none."], "caution": "Some of these results are doubtful; see the notes after them.", "structure": {"cell": {"a": 3.796, "c": 28.355}, "sites": [["Na", "4e", 0, 0, 0.2878], ["Gd", "4e", 0, 0, 0.4245], ["Ti", "2a", 0, 0, 0], ["Ti", "4e", 0, 0, 0.146], ["O", "4c", 0, 0.5, 0], ["O", "4e", 0, 0, 0.0675], ["O", "4e", 0, 0, 0.2077], ["O", "8g", 0, 0.5, 0.1306]], "relaxed_in": "r²SCAN", "starting_structure": "a calculated one from the Materials Project"}, "values": {"electronic_permittivity": 4.28, "refractive_index": 2.07, "principal_refractive_indices": [1.991, 2.105, 2.105], "birefringence": 0.113, "reflectance_below_the_gap": 0.121, "electronic_polarisability_Å3_per_formula_unit": 25.5, "electronic_permittivity_tensor": [[4.43, 0, 0], [0, 4.43, 0], [0, 0, 3.97]], "born_charges_e": [{"site": "Na", "mean": 1.27, "tensor": [[1.1, 0, 0], [0, 1.1, 0], [0, 0, 1.62]]}, {"site": "Gd", "mean": 3.88, "tensor": [[4.27, 0, 0], [0, 4.27, 0], [0, 0, 3.1]]}, {"site": "Ti1", "mean": 5.92, "tensor": [[6.58, 0, 0], [0, 6.58, 0], [0, 0, 4.59]]}, {"site": "Ti2", "mean": 5.04, "tensor": [[5.24, 0, 0], [0, 5.24, 0], [0, 0, 4.65]]}, {"site": "O1", "mean": -2.99, "tensor": [[-2.06, 0, 0], [0, -5.38, 0], [0, 0, -1.53]]}, {"site": "O2", "mean": -2.68, "tensor": [[-2.41, 0, 0], [0, -2.41, 0], [0, 0, -3.21]]}, {"site": "O3", "mean": -2.12, "tensor": [[-1.25, 0, 0], [0, -1.25, 0], [0, 0, -3.87]]}, {"site": "O4", "mean": -2.68, "tensor": [[-2.17, 0, 0], [0, -4.35, 0], [0, 0, -1.53]]}]}, "ground_state": {"method": "r²SCAN", "program": "dft", "energy_above_hull_meV_per_atom": 77, "magnetic_order": "antiferromagnetic"}, "notes_on_the_results": {"notes": ["The structure's stability wasn't tested in HSE06. In r²SCAN a vibration at Γ is imaginary, at 112i cm⁻¹."]}, "run_times": {"this_property": ["HSE06 single point (34 atoms, 24 k-points, spin-polarised): 78 s on 16 vCPUs (AMD EPYC).", "HSE06 DFPT permittivity and Born charges with their ground state (34 atoms, 24 k-points, further k-points of its own for the field's response, spin-polarised): 14 min on 32 vCPUs (AMD EPYC).", "Together these used 7.6 vCPU-hours."]}}